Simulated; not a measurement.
{"series": "Exchange of dmap in M(dmap) with H2O, in the gas", "what_changes": "the central atom, M", "about": "These values are gathered from the members' own records, and the series may have further members that aren't given here. A pair of members is compared in the methods that have both. The methods disagree on it if two put it in opposite orders, each by more than any stated margin, and it's otherwise too close to tell if one is within that margin. Signs are counted likewise. A percentage is null where the mean size is within the margin. Agreement between methods doesn't show that they're right.", "quantities": [{"quantity": "the reaction's enthalpy at 298 K, in kJ/mol", "methods_and_checks": ["Single points, in Gaussian bases, on PBE0-D3(BJ) structures, with shared vibrational and spin–orbit terms. CCSD(T) is in a triple-zeta basis, with MP2's correction to quadruple zeta. A member may never have been made. The check that follows covers only the members that are marked as within it. On 30 measured exchange enthalpies (nearly all the mean, per ligand, of replacing all of a centre's halides, methyls or hydrides with HF or water), ωB97M-V is off by a mean of 5 kJ/mol (11%), and passes the marks that were set beforehand."], "members": [{"member": "Li(dmap)", "ωB97M-V": 42.1, "PBE0-D3(BJ)": 47.6, "r²SCAN-D4": 45.3, "ωB97M(2)": 44.1, "CCSD(T)": 47.5}, {"member": "Cu(dmap)", "note": "ωB97M-V's reaction energy is 28 kJ/mol below CCSD(T)'s 72 (both electronic), so the main value is unsure. CCSD(T) is unsure for Cu(OH), whose T1 diagnostic is 0.041.", "ωB97M-V": 46.2, "PBE0-D3(BJ)": 44.4, "r²SCAN-D4": 48.9, "ωB97M(2)": 59.5, "CCSD(T)": 74.3}, {"member": "Ag(dmap)", "ωB97M-V": 36.6, "PBE0-D3(BJ)": 35.0, "r²SCAN-D4": 39.4, "ωB97M(2)": 41.0, "CCSD(T)": 45.9}, {"member": "Ga(dmap)", "ωB97M-V": 28.3, "PBE0-D3(BJ)": 31.5, "r²SCAN-D4": 34.9, "ωB97M(2)": 32.0, "CCSD(T)": 34.8}, {"member": "In(dmap)", "ωB97M-V": 34.1, "PBE0-D3(BJ)": 35.0, "r²SCAN-D4": 38.6, "ωB97M(2)": 37.4, "CCSD(T)": 39.8}], "agreement": {"margin": 4.0, "all methods": {"on_each_member's_sign": {"agree": 5, "disagree": 0}, "on_each_pair's_order": {"agree": 5, "disagree": 0, "too_close_to_tell": 5}}, "PBE0-D3(BJ) against ωB97M-V": {"on_each_member's_sign": {"agree": 5, "disagree": 0}, "on_each_pair's_order": {"agree": 6, "disagree": 0, "too_close_to_tell": 4}, "mean_difference": 1.24, "mean_absolute_difference_as_percent_of_the_mean_size": 6.9, "mean_absolute_difference_in_changes_between_members_as_percent_of_their_mean_size": 44.3}, "r²SCAN-D4 against ωB97M-V": {"on_each_member's_sign": {"agree": 5, "disagree": 0}, "on_each_pair's_order": {"agree": 7, "disagree": 0, "too_close_to_tell": 3}, "mean_difference": 3.96, "mean_absolute_difference_as_percent_of_the_mean_size": 10.6, "mean_absolute_difference_in_changes_between_members_as_percent_of_their_mean_size": 21.7}, "ωB97M(2) against ωB97M-V": {"on_each_member's_sign": {"agree": 5, "disagree": 0}, "on_each_pair's_order": {"agree": 8, "disagree": 0, "too_close_to_tell": 2}, "mean_difference": 5.34, "mean_absolute_difference_as_percent_of_the_mean_size": 14.3, "mean_absolute_difference_in_changes_between_members_as_percent_of_their_mean_size": 54.1}, "CCSD(T) against ωB97M-V": {"on_each_member's_sign": {"agree": 5, "disagree": 0}, "on_each_pair's_order": {"agree": 8, "disagree": 0, "too_close_to_tell": 2}, "mean_difference": 11.0, "mean_absolute_difference_as_percent_of_the_mean_size": 29.4, "mean_absolute_difference_in_changes_between_members_as_percent_of_their_mean_size": 111.9}}}, {"quantity": "the saddle point's enthalpy over the separate reactants at 298 K, in kJ/mol", "methods_and_checks": ["Single points, in Gaussian bases, on PBE0-D3(BJ) structures, with shared vibrational and spin–orbit terms. CCSD(T) is in a triple-zeta basis, with MP2's correction to quadruple zeta. A member may never have been made. The check that follows covers only the members that are marked as within it. A check on 9 measured activation energies (of β-hydride elimination from alkyls of B, Al and Ga, and of the decay of SiH4, Si2H6 and GeH4) missed its marks, as only 5 gave a saddle in PBE0. With ωB97M-V added for such saddles, 9 of the same cases give one, and ωB97M-V is off by a mean of 10 kJ/mol (6.3%), and most on Si2H6, whose saddle lies under its products. Its changes between like molecules are 83% off, and too few are clear for a verdict. Any complex of the two reactants isn't calculated here. Where a Lewis acid meets a base such as NH3 or H2O, the barrier from their complex can be higher by 100 kJ/mol or more."], "members": [{"member": "Li(dmap)", "note": "The saddle lies below the separate reactants, which first bind to each other. In enthalpy the saddle lies below the separate products, so parting those takes more than this barrier.", "ωB97M-V": -85.2, "PBE0-D3(BJ)": -91.5, "r²SCAN-D4": -94.4, "ωB97M(2)": -83.9, "CCSD(T)": -84.8}, {"member": "Cu(dmap)", "note": "The saddle lies below the separate reactants, which first bind to each other. In enthalpy the saddle lies below the separate products, so parting those takes more than this barrier. ωB97M-V's reaction energy is 28 kJ/mol below CCSD(T)'s 72 (both electronic), so the main value is unsure. Its own record has more doubts.", "ωB97M-V": -71.0, "PBE0-D3(BJ)": -73.9, "r²SCAN-D4": -87.1, "ωB97M(2)": -78.9, "CCSD(T)": -79.0}, {"member": "Ag(dmap)", "note": "The saddle lies below the separate reactants, which first bind to each other. In enthalpy the saddle lies below the separate products, so parting those takes more than this barrier.", "ωB97M-V": -63.6, "PBE0-D3(BJ)": -64.3, "r²SCAN-D4": -70.2, "ωB97M(2)": -62.8, "CCSD(T)": -61.9}, {"member": "Ga(dmap)", "note": "The saddle lies below the separate reactants, which first bind to each other. In enthalpy the saddle lies below the separate products, so parting those takes more than this barrier.", "ωB97M-V": -15.1, "PBE0-D3(BJ)": -19.0, "r²SCAN-D4": -26.9, "ωB97M(2)": -11.9, "CCSD(T)": -10.4}, {"member": "In(dmap)", "note": "The saddle lies below the separate reactants, which first bind to each other. In enthalpy the saddle lies below the separate products, so parting those takes more than this barrier.", "ωB97M-V": -38.6, "PBE0-D3(BJ)": -40.6, "r²SCAN-D4": -49.8, "ωB97M(2)": -35.8, "CCSD(T)": -35.3}], "agreement": {"margin": 4.0, "all methods": {"on_each_member's_sign": {"agree": 5, "disagree": 0}, "on_each_pair's_order": {"agree": 10, "disagree": 0}}, "PBE0-D3(BJ) against ωB97M-V": {"on_each_member's_sign": {"agree": 5, "disagree": 0}, "on_each_pair's_order": {"agree": 10, "disagree": 0}, "mean_difference": -3.16, "mean_absolute_difference_as_percent_of_the_mean_size": 5.8, "mean_absolute_difference_in_changes_between_members_as_percent_of_their_mean_size": 7.6}, "r²SCAN-D4 against ωB97M-V": {"on_each_member's_sign": {"agree": 5, "disagree": 0}, "on_each_pair's_order": {"agree": 10, "disagree": 0}, "mean_difference": -11.0, "mean_absolute_difference_as_percent_of_the_mean_size": 20.1, "mean_absolute_difference_in_changes_between_members_as_percent_of_their_mean_size": 12.5}, "ωB97M(2) against ωB97M-V": {"on_each_member's_sign": {"agree": 5, "disagree": 0}, "on_each_pair's_order": {"agree": 10, "disagree": 0}, "mean_difference": 0.04, "mean_absolute_difference_as_percent_of_the_mean_size": 5.9, "mean_absolute_difference_in_changes_between_members_as_percent_of_their_mean_size": 14.0}, "CCSD(T) against ωB97M-V": {"on_each_member's_sign": {"agree": 5, "disagree": 0}, "on_each_pair's_order": {"agree": 10, "disagree": 0}, "mean_difference": 0.42, "mean_absolute_difference_as_percent_of_the_mean_size": 6.6, "mean_absolute_difference_in_changes_between_members_as_percent_of_their_mean_size": 16.4}}}]}